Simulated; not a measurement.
{"formula": "ZrC", "space_group": "Fm-3m", "property": "relaxed structure and ground state", "method": {"name": "vdW-DF3-opt2", "program": "VASP 6.6.1", "in_general": "The crystal is relaxed with density functional theory in VASP, a plane-wave PAW code, using vdW-DF3-opt2, a nonlocal van der Waals functional, with spin. DFT starts from a learned potential's guess (PET-MAD or PET-OMat) where that lies near the starting structure, and from the starting structure too where the guess goes far. A few collinear magnetic orders are tried wherever a moment survives, and the relaxation keeps the starting symmetry unless such an order lowers it. All this is at 0 K, for perfectly ordered crystals, without zero-point energy, spin–orbit coupling or a Hubbard U. VASP gives the energies, forces and stresses, and our own optimiser moves the atoms and the cell, with the stress corrected for the finite cutoff."}, "structure": {"cell": {"a": 4.69}, "sites": [["Zr", "4a", 0, 0, 0], ["C", "4b", 0.5, 0.5, 0.5]], "relaxed_in": "vdW-DF3-opt2", "starting_structure": "a measured one from the Crystallography Open Database", "before_relaxation": {"space_group": "Fm-3m", "cell": {"a": 4.7}, "sites": [["Zr", "4a", 0, 0, 0], ["C", "4b", 0.5, 0.5, 0.5]]}}, "values": {"volume_Å3_per_atom": 12.9, "density_g_per_cm3": 6.64, "formation_energy_eV_per_atom": -0.967, "band_gap_eV": 0.0, "magnetic_order": "none"}, "measured": ["Measured at 298 K: a = 4.700 Å (Journal of Solid State Chemistry, 2012; COD 1562921). The relaxed volume is 0.6% smaller."], "notes_on_the_results": {"notes": ["Relaxed ZrC: space group Fm-3m, 2 atoms in the primitive cell, 12.90 Å³ per atom, 6.64 g/cm³", "Neighbours: Zr has 6 C at 2.35 Å and 12 Zr at 3.32 Å [ZrC₆ octahedron]. C has 6 Zr at 2.35 Å.", "Formation energy: −0.967 eV per atom, from hcp Zr (space group P6_3/mmc) and graphite (space group P6_3/mmc).", "Magnetism: no moments. No lower state came from starting with parallel spins.", "Band gap (vdW-DF3-opt2): none, so it is a metal. Its electrons could fill whole bands, but these overlap the next by at least 1.30 eV. The density of states at the Fermi level, averaged over about 0.1 eV, is 0.15 per eV per atom."]}, "run_times": {"this_calculation": ["VASP, vdW-DF3-opt2 single point, 3 runs (2 atoms, light settings): from 12 s (12×12×12 k-mesh) to 1.8 min (6×6×6 k-mesh, spin-polarised) on 16 vCPUs (AMD EPYC), summing to 2.2 min.", "The learned potential PET-OMat, finite-difference Hessian to precondition DFT's relaxation, 2 runs (2 atoms): 6 to 7 s each on 4 vCPUs (Intel Xeon).", "VASP, vdW-DF3-opt2 relaxation, 2 runs (2 atoms, 3 steps): 90 s (12×12×12 k-mesh) and 1.9 min (16×16×16 k-mesh) on 16 vCPUs (AMD EPYC).", "VASP, vdW-DF3-opt2 single point with band energies (2 atoms, 12×12×12 k-mesh, bands at 145 k-points): 40 s on 16 vCPUs (AMD EPYC).", "Together these used 1.7 vCPU-hours."]}}